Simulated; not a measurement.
{"formula": "WMoS4", "space_group": "Cmm2", "property": "orbital make-up of the electronic states", "method": {"name": "r²SCAN+rVV10, with Löwdin's projections of the states", "program": "our DFT code", "known_error": "In our tests on 61 crystals, our DFT code and VASP agreed within 0.05 eV on a centre and 1 point on a share nine times in ten, but another choice of orbitals often changes a share by 10 to 60% of itself, and typically moves a centre by 0.1 eV, or by 0.3 for an early metal's d and 0.7 for a metal's p."}, "notes": ["Our DFT code projects the states on free atoms' orbitals, made orthogonal by Löwdin's method, and our own script averages over energy, so counts and shares are approximate.", "A shell's centre is the mean energy of the middle 80% of its filled states, over all its element's atoms, and its marks are the means around their 10% and 90% points. Its count includes its share of the bonds, so a formally empty shell has one too.", "Energies are from the valence-band top, and states are counted down to −17 eV. A shell may have gaps between its marks, so its centre is a mean and needn't be a level. Weight in a distant band can pull a mark far out, and the centre too.", "The shares of the highest filled and the lowest empty state are means over any states that are degenerate with them. Those within 0.3 eV can differ, since a flatter band nearby can outweigh that state.", "The rest of the states lies in shells that aren't named, such as most elements' outer s, or in no orbital, as between the atoms. Most metals' empty p shells aren't projected on, so their neighbours' counts and shares take in part of that weight.", "These states are calculated without spin–orbit coupling, which would split W 5d."], "caution": "The crystal's structure or ground state is in some doubt; see the notes after the results.", "values": {"filled_shells": {"W 5d": {"electrons_per_atom": 4.9, "centre_eV": null, "lower_mark_eV": null, "upper_mark_eV": -1.2}, "Mo 4d": {"electrons_per_atom": 5.2, "centre_eV": -3.67, "lower_mark_eV": null, "upper_mark_eV": -1.2}, "S 3p": {"electrons_per_atom": 4.3, "centre_eV": -4.04, "lower_mark_eV": -6.4, "upper_mark_eV": -1.9}}, "shares_within_0.3_eV_of_the_valence_band_top_percent": {"S 3p": 34, "Mo 4d": 33, "W 5d": 26, "the rest": 7}, "shares_within_0.3_eV_of_the_conduction_band_bottom_percent": {"Mo 4d": 45, "S 3p": 29, "W 5d": 18, "the rest": 8}, "shares_of_the_highest_filled_state_percent": {"Mo 4d": 34, "S 3p": 33, "W 5d": 26, "the rest": 7}, "shares_of_the_lowest_empty_state_percent": {"Mo 4d": 48, "S 3p": 38, "W 5d": 6, "the rest": 8}}, "structure": {"cell": {"a": 3.179, "b": 12.644, "c": 5.488}, "sites": [["W", "2a", 0, 0, 0], ["Mo", "2b", 0, 0.5, 0.4978], ["S", "4e", 0, 0.1233, 0.3318], ["S", "4e", 0, 0.3769, 0.833]], "relaxed_in": "r²SCAN+rVV10", "starting_structure": "a calculated one from the Open Quantum Materials Database"}, "ground_state": {"method": "r²SCAN+rVV10", "program": "our DFT code", "energy_above_hull_meV_per_atom": 3, "magnetic_order": "none"}, "notes_on_the_results": {"notes": ["Part of W 5d lies far down, among the s bands, which pull its lower mark down to −9.6 eV, and can pull its centre too, which comes out at −3.93 eV, so neither is given as a value.", "Part of Mo 4d lies far down, among the s bands, which pull its lower mark down to −9.0 eV, so that isn't given as a value.", "The remaining notes are on the crystal's structure and ground state.", "At its size, the gap in r²SCAN+rVV10 is typically 20 to 40% too narrow, by our tests, and can be under half the real one."]}, "run_times": {"this_property": ["Our DFT code, r²SCAN+rVV10 single point with density of states (6 atoms, 320 k-points, 3,240-point k-mesh for the density of states): 22 s on 16 vCPUs (AMD EPYC)."]}}